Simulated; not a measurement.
{"formula": "Rb3CaSn2Cl9", "space_group": "P-3m1", "property": "relaxed structure and formation energy", "method": {"name": "r²SCAN+rVV10", "program": "dft"}, "notes": ["A learned potential took the relaxation's first steps, and DFT finished it. No distortion of lower symmetry was looked for, except any that an order of spins or orbitals brings, so the crystal may be unstable against one.", "The values with spin–orbit coupling rest on a further run, with no atom moved. All the others leave it out.", "The hull is built from a list of measured and predicted phases of these elements, in the same method. Most of those were relaxed by a learned potential and then loosely by DFT, which in a few left the potential's cell as it was.", "A label such as Rb1 counts that element's sites, in the structure's order.", "The formation energy is relative to bcc Rb, fcc Ca, grey Sn and Cl₂ molecules.", "Our list of phases has no other structure of this formula, so none was compared.", "The gap of a halide in r²SCAN+rVV10 is typically 25 to 35% too narrow, by our tests.", "With spin–orbit coupling a gap in r²SCAN+rVV10 is usually too narrow, so it needn't be nearer the real one than the gap without."], "structure": {"cell": {"a": 7.71, "c": 9.476}, "sites": [["Rb", "1a", 0, 0, 0], ["Rb", "2d", "1/3", "2/3", 0.3462], ["Ca", "1b", 0, 0, 0.5], ["Sn", "2d", "1/3", "2/3", 0.8316], ["Cl", "3e", 0.5, 0, 0], ["Cl", "6i", 0.1637, 0.8363, 0.6616]], "relaxed_in": "r²SCAN+rVV10", "before_relaxation": {"source": "a calculated one from the Alexandria database", "space_group": "P-3m1", "cell": {"a": 7.84, "c": 9.664}, "sites": [["Rb", "1a", 0, 0, 0], ["Rb", "2d", "1/3", "2/3", 0.3556], ["Ca", "1b", 0, 0, 0.5], ["Sn", "2d", "1/3", "2/3", 0.8329], ["Cl", "3e", 0.5, 0, 0], ["Cl", "6i", 0.1644, 0.8356, 0.6604]]}}, "values": {"formation_energy_eV_per_atom": -1.94, "energy_above_hull_meV_per_atom": 69, "cohesive_energy_eV_per_atom": 3.5, "band_gap_eV": 2.63, "gap_is_direct": true, "least_direct_gap_eV": 2.63, "density_g_per_cm3": 2.9, "volume_Å3_per_atom": 32.52, "magnetic_order": "none", "formation_energy_with_spin_orbit_eV_per_atom": -1.936, "band_gap_with_spin_orbit_eV": 2.43, "least_direct_gap_with_spin_orbit_eV": 2.43, "dimensions_of_bonding": 3, "is_polar": false, "nearest_neighbours_Å": {"Ca–Cl": 2.67, "Sn–Cl": 2.74, "Rb–Cl": 3.75}, "neighbours": {"Rb1": "12 Cl (6 at 3.85 and 6 at 3.88 Å) [RbCl₁₂ cuboctahedron]", "Rb2": "12 Cl (3 at 3.75, 6 at 3.86 and 3 at 3.96 Å) [RbCl₁₂ cuboctahedron]", "Ca": "6 Cl at 2.67 Å [CaCl₆ octahedron]", "Sn": "6 Cl (3 at 2.74 and 3 at 2.78 Å) [SnCl₆ octahedron]", "Cl1": "2 Sn at 2.74 Å (180° apart) and 4 Rb (2 at 3.85 and 2 at 3.96 Å)", "Cl2": "1 Ca at 2.67 Å, 1 Sn at 2.78 Å and 4 Rb (1 at 3.75, 2 at 3.86 and 1 at 3.88 Å)"}, "lowest_mixture_of_other_formulas": [{"formula": "RbSnCl3", "space_group": "P2_1/c", "share_of_atoms": 0.667, "formation_energy_eV_per_atom": -1.691, "structure_is_by_analogy": true}, {"formula": "RbCaCl3", "space_group": "Pnma", "share_of_atoms": 0.333, "formation_energy_eV_per_atom": -2.646, "structure_is_from": "Alexandria"}], "energy_above_that_mixture_meV_per_atom": 69}, "notes_on_the_results": {"notes": ["Through its 6 Cl, Ca shares corners with 6 Sn. Through its 6 Cl, Sn shares corners with 3 Ca and 3 Sn (Sn–Cl–Sn 180°). That count leaves out Rb.", "No moments survive from a start with parallel spins.", "The band gap is direct, at Γ."], "on_the_method": {"known_error": "On compounds with a large volume per atom in our tests, it missed measured formation enthalpies by 0.06 eV per atom and volumes by 1.7% on average. Its competing phases and elements may have used any of our builds. Put on one zero, their energies agreed within 0.13 meV per atom in nine of ten, but about one magnetic run in fifty ended in another state."}}, "run_times": {"relaxation_and_ground_state": ["The learned potential PET-MAD, first guess at the structure, which DFT may not use (15 atoms): 11 s on 4 vCPUs (Intel Xeon).", "r²SCAN+rVV10 single point, 2 runs (15 atoms, 18 k-points): 11 s and 25 s (spin-polarised) on 4 vCPUs (Intel Xeon).", "r²SCAN+rVV10 relaxation (15 atoms, 18 k-points, 7 steps): 47 s on 4 vCPUs (Intel Xeon).", "r²SCAN+rVV10 relaxation (15 atoms, 100 k-points, 2 steps): 12 s on 16 vCPUs (Intel Xeon).", "r²SCAN+rVV10 single point with band energies (15 atoms, 18 k-points, bands at 44 k-points): 18 s on 16 vCPUs (Intel Xeon).", "r²SCAN+rVV10 single point with band energies (15 atoms, 18 k-points, bands at 3 k-points): 11 s on 4 vCPUs (Intel Xeon).", "r²SCAN+rVV10+SOC single point with band energies, 2 runs (15 atoms, 18 k-points): 18 s (with a search for the band edges over many further k-points) and 21 s (bands at 9 k-points) on 16 vCPUs (Intel Xeon).", "Together these used 25 vCPU-minutes."]}}